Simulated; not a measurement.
{"formula": "Al2O3", "crystal": "Al2O3", "space_group": "R-3c", "property": "how much a point defect lowers the lattice thermal conductivity", "of": {"defect": "P between the atoms", "charge": -1, "unpaired_electrons": 0, "masses_amu": {"P": 31.0}, "1e20_per_cm3_as_percent_of_the_atoms": 0.085}, "series": ["Defects between the atoms in Al2O3, at a charge of −1, as scatterers of heat", "P between the atoms in Al2O3, at each charge, as a scatterer of heat", "P between the atoms in different crystals, at a charge of −1, as a scatterer of heat"], "method": {"programs": "VASP 6.6.1 for the forces, phono3py 4.13 for three-phonon scattering and the Boltzmann equation, FourPhonon 1.3 for four-phonon scattering, and our own scripts for the sum over the three lowest branches, isotope scattering (by Tamura's formula), relaxations, force constants and T-matrix", "steps": ["The defect's spin and starting structure were taken from a separate search of ours in VASP, among several structures.", "It was relaxed in r²SCAN in supercells of 80 and 160 sites, and from r²SCAN's structure in HSE06 and in PBEsol in 80, each at that method's own lattice constants, in a uniform background charge. Its distances and stretching constants are given for the large supercell in r²SCAN, and for the small one in the other two.", "In each of those, force constants were calculated for the guest and its first neighbours, and for any far-moved or spin-bearing atoms and their neighbours, by moves of ±0.02 Å, with symmetry used for equivalent atoms. In r²SCAN's small supercell that was done for the nearest 20 atoms, out to about the second neighbours, and every method takes the outer ones' part from there. HSE06 and PBEsol take the change from the small supercell to the large one from r²SCAN. Further out, to about 8 Å, the change in the force constants comes from the defect's strain and the pure crystal's third-order constants.", "Each phonon's rate of scattering is the T-matrix's, which holds to all orders for one defect in an endless crystal (after Mingo and others, 2010). It's averaged over the defect's orientations, multiplied by the concentration, and added to the phonon's other rates. A rate that is given for a frequency is a weighted mean over the phonons within about 12% of it, each scaled to it as the fourth power (or within about 20% and as the square, for the pure crystal's). So near a sharp resonance it can be far from the rate at that very frequency. Mass and bonds interfere, so their separate parts don't add up to the whole. A resonance here is a frequency at which one scattering channel's phase shift rises through an odd multiple of π/2, where that channel scatters as strongly as it can. It may be sharp or very broad, and is counted only if the shift goes on by at least 0.1π before it falls back. The shifts are found with the crystal's spectrum smoothed over about 0.2% of its highest frequency, so a resonance that needs a sharper feature of that spectrum, such as a flat band's edge, isn't counted. In 200 tests on coarser grids of frequencies and wavevectors, 96% gave the same result within 3%. In the others the lowest resonance moved by up to 60%, or was found on only one grid.", "The pure crystal was relaxed in each method, at 0 K and with no thermal expansion. HSE06's was relaxed in r²SCAN with the hybrid's change in the forces and stress added, as found in a supercell of 80 atoms.", "Its harmonic force constants come from moving each atom by ±0.02 Å, in r²SCAN in a supercell of 160 atoms. HSE06's and PBEsol's are those, plus the method's own difference from r²SCAN in 80 atoms. Each supercell has one k-point, away from Γ, and a cutoff of 420 eV. The dipoles' long-range part has VASP's Born charges in PBEsol, and the electronic permittivity in r²SCAN from our DFT code. It's multiplied by 1.01 in HSE06 and 0.92 in PBEsol, as fitted to their distant force constants.", "Its third- and fourth-order constants were fitted to the forces in small, randomly shaken supercells, in r²SCAN and in PBEsol. HSE06 has no fit of its own. It takes r²SCAN's, with the third order multiplied by 0.99, the ratio of the two methods' cubic forces in one shaken supercell.", "The conductivity is the lattice's alone, with three-phonon, four-phonon and natural isotope scattering, and is a mean over directions unless one is named. Relaxation times were summed over a mesh of 2,535 wavevectors, except in the three lowest branches, which our own script summed over 6,000 distinct ones that crowd towards Γ. There the three- and four-phonon rates are interpolated, with the three-phonon ones near Γ calculated on meshes two and four times as fine. For longer waves than were calculated, both are taken to fall as the square of the frequency. What the full solution of the Boltzmann equation adds to the relaxation times' result was taken from a mesh of 441 wavevectors, and the tunnelling between branches was added."], "known_error": "This method missed our pass mark against measurements at 300 K. For 11 impurities that give few free carriers, r²SCAN's added thermal resistivity is typically off by a factor of 1.6, either way, where the mark was 1.5. The worst three are off by 2.5 to 3, and the conductivity itself typically by 22%. Of 21 pairs of their samples that differ clearly, 15 are in the right order. A twelfth impurity gave no result. No oxide or interstitial is in that check. It's much worse for dopants that give free carriers. For five in Si, 3C-SiC and GaN, the measured added resistivity is typically four times r²SCAN's, and can be far more, probably because the carriers' own scattering is left out. So these values aren't those of a crystal with that many free carriers. The change in the force constants is cut off beyond the nearest atoms, in every method alike. Against r²SCAN's own forces for a frozen sound wave, on ten dopants, that put the bonds' part of the scattering off by about 10% in the middle of the acoustic band, and by a typical factor of 1.5 (2.7 at worst) at the lowest frequencies tested, either way. Against published calculations of 12 defects, r²SCAN's added resistivity is within 40% for nine. For three shallow dopants it's about two to four times smaller than theirs, which we haven't explained."}, "results": {"r²SCAN": {"mean_conductivity_at_300_K_without_free_carriers_W_per_m_K": {"pure": 38.8, "1e17 per cm³": 38.8, "1e18 per cm³": 38.5, "1e19 per cm³": 35.9, "1e20 per cm³": 24.3, "1e21 per cm³": 10.8}, "defects_per_cm3_that_lower_it_by": {"a tenth": 1.4e+19, "half": 2e+20}, "with_1e20_defects_per_cm3": {"fall_at_300_K_percent": 37, "added_thermal_resistivity_at_300_K_m_K_per_kW": 15, "conductivity_at_300_K_with_part_of_the_scattering_W_per_m_K": {"the change of the bonds alone, as if the guest had no mass": 24.7}, "other_conductivities_W_per_m_K": {"across c, at 300 K": {"pure": 38.9, "with_defects": 24.6}, "along c, at 300 K": {"pure": 38.7, "with_defects": 23.7}, "at 200 K": {"pure": 76.0, "with_defects": 37.4}, "at 400 K": {"pure": 26.5, "with_defects": 18.8}, "at 600 K": {"pure": 16.7, "with_defects": 13.4}, "with boundaries that limit free paths to 20 nm, at 300 K": {"pure": 13.3, "with_defects": 9.46}, "with boundaries that limit free paths to 100 nm, at 300 K": {"pure": 22.5, "with_defects": 13.8}, "with boundaries that limit free paths to 1000 nm, at 300 K": {"pure": 32.2, "with_defects": 18.9}}, "below_which_half_of_the_heat_is_carried_by_relaxation_times_at_300_K": {"frequency_THz": {"pure": 5.1}, "free_path_nm": {"pure": 53}}, "mean_scattering_rates_of_phonons_at_300_K_per_ns": {"2 THz": {"by_the_defects": 4.2, "by_their_bonds_alone": 3.9, "in_the_pure_crystal": 33}, "3 THz": {"by_the_defects": 33, "by_their_bonds_alone": 28, "in_the_pure_crystal": 75}, "4 THz": {"by_the_defects": 360, "by_their_bonds_alone": 210, "in_the_pure_crystal": 130}, "6 THz": {"by_the_defects": 300, "by_their_bonds_alone": 310, "in_the_pure_crystal": 260}, "8 THz": {"by_the_defects": 250, "by_their_bonds_alone": 250, "in_the_pure_crystal": 360}, "12 THz": {"by_the_defects": 270, "by_their_bonds_alone": 270, "in_the_pure_crystal": 350}}}, "lowest_resonance": {"frequency_THz": 4.1}, "the_guest's_neighbours": [{"to": "1 O", "distance_Å": 1.63, "stretching_constant_eV_per_Å2": 27.7}, {"to": "1 Al", "distance_Å": 2.1, "stretching_constant_eV_per_Å2": 20.7}, {"to": "2 Al", "distance_Å": 2.21, "stretching_constant_eV_per_Å2": 12.3}, {"to": "1 Al", "distance_Å": 2.21, "stretching_constant_eV_per_Å2": 10.5}], "principal_stiffnesses_against_moving_that_atom_alone_eV_per_Å2": {"P": [18.9, 37.0, 42.7]}}, "HSE06": {"mean_conductivity_at_300_K_without_free_carriers_W_per_m_K": {"pure": 36.7, "1e17 per cm³": 36.6, "1e18 per cm³": 36.4, "1e19 per cm³": 33.9, "1e20 per cm³": 23.1, "1e21 per cm³": 10.2}, "defects_per_cm3_that_lower_it_by": {"a tenth": 1.4e+19, "half": 2.1e+20}, "with_1e20_defects_per_cm3": {"fall_at_300_K_percent": 37, "added_thermal_resistivity_at_300_K_m_K_per_kW": 16, "conductivity_at_300_K_with_part_of_the_scattering_W_per_m_K": {"the change of the bonds alone, as if the guest had no mass": 23.4}, "other_conductivities_W_per_m_K": {"across c, at 300 K": {"pure": 36.7, "with_defects": 23.3}, "along c, at 300 K": {"pure": 36.6, "with_defects": 22.5}, "at 200 K": {"pure": 71.3, "with_defects": 35.2}, "at 400 K": {"pure": 25.2, "with_defects": 17.9}, "at 600 K": {"pure": 15.9, "with_defects": 12.8}, "with boundaries that limit free paths to 20 nm, at 300 K": {"pure": 12.9, "with_defects": 9.22}, "with boundaries that limit free paths to 100 nm, at 300 K": {"pure": 21.5, "with_defects": 13.3}, "with boundaries that limit free paths to 1000 nm, at 300 K": {"pure": 30.5, "with_defects": 18.0}}, "below_which_half_of_the_heat_is_carried_by_relaxation_times_at_300_K": {"frequency_THz": {"pure": 5.1}, "free_path_nm": {"pure": 51}}, "mean_scattering_rates_of_phonons_at_300_K_per_ns": {"2 THz": {"by_the_defects": 4.8, "by_their_bonds_alone": 4.5, "in_the_pure_crystal": 35}, "3 THz": {"by_the_defects": 40, "by_their_bonds_alone": 33, "in_the_pure_crystal": 80}, "4 THz": {"by_the_defects": 400, "by_their_bonds_alone": 260, "in_the_pure_crystal": 140}, "6 THz": {"by_the_defects": 290, "by_their_bonds_alone": 300, "in_the_pure_crystal": 280}, "8 THz": {"by_the_defects": 250, "by_their_bonds_alone": 250, "in_the_pure_crystal": 380}, "12 THz": {"by_the_defects": 270, "by_their_bonds_alone": 270, "in_the_pure_crystal": 380}}}, "lowest_resonance": {"frequency_THz": 4.0}, "the_guest's_neighbours": [{"to": "1 O", "distance_Å": 1.62, "stretching_constant_eV_per_Å2": 29.3}, {"to": "1 Al", "distance_Å": 2.09, "stretching_constant_eV_per_Å2": 21.1}, {"to": "1 Al", "distance_Å": 2.19, "stretching_constant_eV_per_Å2": 12.7}, {"to": "1 Al", "distance_Å": 2.21, "stretching_constant_eV_per_Å2": 10.0}, {"to": "1 Al", "distance_Å": 2.21, "stretching_constant_eV_per_Å2": 12.4}], "principal_stiffnesses_against_moving_that_atom_alone_eV_per_Å2": {"P": [18.6, 37.5, 42.6]}}, "PBEsol": {"mean_conductivity_at_300_K_without_free_carriers_W_per_m_K": {"pure": 35.9, "1e17 per cm³": 35.9, "1e18 per cm³": 35.6, "1e19 per cm³": 33.4, "1e20 per cm³": 23.1, "1e21 per cm³": 10.5}, "defects_per_cm3_that_lower_it_by": {"a tenth": 1.5e+19, "half": 2.2e+20}, "with_1e20_defects_per_cm3": {"fall_at_300_K_percent": 36, "added_thermal_resistivity_at_300_K_m_K_per_kW": 16, "conductivity_at_300_K_with_part_of_the_scattering_W_per_m_K": {"the change of the bonds alone, as if the guest had no mass": 23.6}, "other_conductivities_W_per_m_K": {"across c, at 300 K": {"pure": 36.1, "with_defects": 23.4}, "along c, at 300 K": {"pure": 35.5, "with_defects": 22.3}, "at 200 K": {"pure": 69.5, "with_defects": 35.5}, "at 400 K": {"pure": 24.7, "with_defects": 17.8}, "at 600 K": {"pure": 15.6, "with_defects": 12.7}, "with boundaries that limit free paths to 20 nm, at 300 K": {"pure": 12.7, "with_defects": 9.15}, "with boundaries that limit free paths to 100 nm, at 300 K": {"pure": 21.2, "with_defects": 13.3}, "with boundaries that limit free paths to 1000 nm, at 300 K": {"pure": 29.9, "with_defects": 18.1}}, "below_which_half_of_the_heat_is_carried_by_relaxation_times_at_300_K": {"frequency_THz": {"pure": 5.0}, "free_path_nm": {"pure": 49}}, "mean_scattering_rates_of_phonons_at_300_K_per_ns": {"2 THz": {"by_the_defects": 4.1, "by_their_bonds_alone": 3.8, "in_the_pure_crystal": 36}, "3 THz": {"by_the_defects": 35, "by_their_bonds_alone": 28, "in_the_pure_crystal": 81}, "4 THz": {"by_the_defects": 360, "by_their_bonds_alone": 230, "in_the_pure_crystal": 140}, "6 THz": {"by_the_defects": 280, "by_their_bonds_alone": 280, "in_the_pure_crystal": 280}, "8 THz": {"by_the_defects": 240, "by_their_bonds_alone": 240, "in_the_pure_crystal": 360}, "12 THz": {"by_the_defects": 270, "by_their_bonds_alone": 270, "in_the_pure_crystal": 380}}}, "lowest_resonance": {"frequency_THz": 3.9}, "the_guest's_neighbours": [{"to": "1 O", "distance_Å": 1.65, "stretching_constant_eV_per_Å2": 25.7}, {"to": "1 Al", "distance_Å": 2.1, "stretching_constant_eV_per_Å2": 20.2}, {"to": "1 Al", "distance_Å": 2.21, "stretching_constant_eV_per_Å2": 10.3}, {"to": "2 Al", "distance_Å": 2.22, "stretching_constant_eV_per_Å2": 11.8}], "principal_stiffnesses_against_moving_that_atom_alone_eV_per_Å2": {"P": [17.1, 34.0, 39.9]}}}, "agreement": "At 300 K, 1e20 of these defects per cm³ lower the mean conductivity by 37% in r²SCAN, 37% in HSE06 and 36% in PBEsol. So the methods agree closely on the added resistivity, whose largest value is 1.05 times the smallest. The lowest resonance is at 4.1 THz in r²SCAN, 4.0 THz in HSE06 and 3.9 THz in PBEsol.", "structure": {"host": {"cell_in_Å": {"r²SCAN": {"a": 4.754, "c": 12.98}, "HSE06": {"a": 4.751, "c": 12.973}, "PBEsol": {"a": 4.773, "c": 13.008}}, "sites_in_r²SCAN": [["Al", "12c", 0.0, 0.0, 0.1482], ["O", "18e", 0.3063, 0.0, 0.25]], "starting_structure": "a measured one from the Crystallography Open Database"}, "the_guest's_place_in_r²SCAN_as_fractions_of_the_cell": [0.348, 0.027, 0.245], "nearby_atoms_in_r²SCAN_in_Å_from_the_guest_with_x_along_a_and_y_in_the_plane_of_a_and_b": [["P", 0.0, 0.0, 0.0], ["O", 0.63, -1.28, -0.78], ["Al", 1.06, 1.57, -0.91], ["Al", 0.99, -1.74, 0.93], ["Al", -1.71, 0.04, -1.4], ["Al", -1.65, -0.27, 1.46], ["O", -0.88, 1.34, 2.19], ["O", -2.43, 1.21, 0.02], ["O", -0.7, 1.35, -2.28], ["O", -2.4, -1.43, 0.09], ["O", 1.68, 0.2, -2.24], ["O", 1.61, -0.28, 2.31], ["O", 0.07, 2.85, 0.02], ["O", 2.6, 1.21, 0.02], ["O", -0.67, -1.57, 2.32], ["O", -1.08, -1.54, -2.23], ["O", 2.69, -1.43, 0.19], ["Al", 0.75, -1.4, -2.67]]}, "notes": {"on all the methods": ["These values are for this defect alone, spread at random, with no clusters or precipitates. The higher concentrations may be far more than the crystal can dissolve.", "A charged defect comes with free carriers or with other defects that balance its charge, and their own scattering is left out, as is any heat that carriers conduct. For a shallow dopant, the free carriers can scatter more than the dopant does.", "The charge's pull on the ions is included only within the supercell. In 16 tests in r²SCAN, carrying it on to 11 Å by Coulomb's law typically raised the added resistivity by about 10% (from −4 to +21%), so it's probably a little low here, unless other charges screen that pull. The rates at the lowest frequencies typically rose by half, and at most nearly threefold, while some others fell. In 56 more tests it moved the lowest resonance by over 10% in about a tenth, and at most by a factor of two.", "Spin–orbit coupling is left out.", "In r²SCAN, the added resistivity at 1e20 per cm³ changes by 0.31% without the finest mesh of wavevectors, by relaxation times, and by 5.3% if the second neighbours' own force constants come from the strain alone.", "One of the pure crystal's shear moduli can be found from its long waves in two ways, which elasticity requires to agree. As speeds of sound, they differ by 7% in r²SCAN, probably from errors in the supercell's most distant force constants. ", "The pure crystal's own force constants and scattering rates were calculated once beforehand, in 304 core-hours, which the runs below leave out.", "VASP prints its BRMIX warning once in a charged cell's first, rough run, since that starts from neutral atoms' density. That one is harmless."]}, "run_times": ["r²SCAN relaxation in VASP, 2 runs (81 to 161 atoms): 556 to 1,432 s each on 16 vCPUs (Intel Xeon).", "r²SCAN force constants in VASP, 9 runs (81 to 161 atoms): 543 to 3,132 s each on 16 vCPUs (AMD EPYC, Intel Xeon).", "the change in the force constants, and the supercell's stability, 4 runs: 2 to 3 s each on 4 vCPUs (AMD EPYC, Intel Xeon).", "the T-matrix, and the Boltzmann equation in phono3py, 3 runs: 166 to 405 s each on 16 vCPUs (AMD EPYC).", "the scattering's phase shifts, for any resonances, 3 runs: 63 to 92 s each on 16 vCPUs (AMD EPYC, Intel Xeon).", "HSE06 relaxation in VASP (81 atoms): 740 s on 16 vCPUs (AMD EPYC).", "HSE06 force constants in VASP, 4 runs (81 atoms): 2,968 to 3,910 s each on 16 vCPUs (AMD EPYC, Intel Xeon).", "PBEsol relaxation in VASP (81 atoms): 792 s on 16 vCPUs (AMD EPYC).", "PBEsol force constants in VASP (81 atoms): 1,639 s on 16 vCPUs (Intel Xeon)."]}